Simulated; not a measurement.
{"subject": "GaAs with C on 1.56% of the As sites (3.4×10²⁰ cm⁻³)", "series": ["Dopants on 1.56% of the As sites of GaAs (3.4×10²⁰ cm⁻³)", "C on As in GaAs"], "host": {"name": "GaAs", "space_group": "F-43m", "conventional_vectors_ang": {"a": [5.668, 0.0, 0.0], "b": [0.0, 5.668, 0.0], "c": [0.0, 0.0, 5.668]}, "about": "Its lattice was relaxed beforehand in our DFT code, with r²SCAN.", "conduction_edge_at": "Γ", "valence_edge_at": "Γ"}, "cell": {"about": "One neutral dopant in a periodic cell with the undoped lattice, so the dopants form an ordered array, all of them substitutional, with no pairs, clusters or compensating defects. It doesn't show whether so much can be dissolved, or how much of it would be active in a real sample. In particular, one neutral dopant can't form a negative DX centre by taking another's electron.", "formula": "Ga64As63C", "nearest_dopants_apart_ang": 16.0, "vectors_ang": [[0.0, 11.336, 11.336], [11.336, 0.0, 11.336], [11.336, 11.336, 0.0]]}, "structure": {"method": "r²SCAN in VASP 6.6.1 (our patched build), on a k-mesh of 3×3×3, through Γ, with our own optimiser. PBEsol first relaxed 6 starts with no symmetry in a cell of 64 atoms: the dopant on its site, with its neighbours moved out or in, with a bond broken in either of two ways, and shaken. r²SCAN then relaxed the lowest few there, each with the symmetry that it nearly had, and the best once more with no symmetry and a bond stretched. The lowest, and up to three others that might be lower at this concentration, were then relaxed in this cell. A form with less symmetry is taken only if it's lower by about 0.03 eV. In r²SCAN, a dopant whose valence differs from the replaced atom's began with a moment, and unless one is given lost it, or was lower without it. A hybrid's own relaxation, which wasn't run, might trap a carrier that this leaves free.", "site": "As site, beside 4 Ga", "point_group": "-43m", "keeps_the_site's_symmetry": true, "dopant's_move_ang": 0.0, "bonds_ang": ["Ga 2.054", "Ga 2.054", "Ga 2.054", "Ga 2.054"], "the_replaced_atom's_bonds_ang": ["Ga 2.454", "Ga 2.454", "Ga 2.454", "Ga 2.454"], "atoms_near_the_dopant_ang": ["C 0.000 0.000 0.000", "Ga 1.186 1.186 -1.186", "Ga -1.186 -1.186 -1.186", "Ga 1.186 -1.186 1.186", "Ga -1.186 1.186 1.186", "As 2.769 2.769 -0.015", "As -2.770 -2.770 -0.015", "As 2.769 -0.015 2.769", "As 0.015 -2.770 2.770", "As -2.770 -0.015 -2.769", "As 0.015 2.769 -2.770", "As -0.015 2.769 2.769", "As -2.770 0.015 2.770", "As -2.770 2.769 0.015", "As -0.015 -2.770 -2.769", "As 2.770 0.015 -2.769", "As 2.769 -2.770 0.015"]}, "lattice_strain": {"method": "r²SCAN in VASP 6.6.1 (our patched build): the doped cell's stress, less the undoped cell's and corrected for the plane waves' cutoff and the forces left on its atoms, over the host's stiffness. This is the strain that would free the cell, to first order, averaged over the dopant's orientations. It includes the free carriers' own effect. The bands below are at the undoped lattice, and the gap's further change is the undoped host's under this strain, in r²SCAN.", "known_error": "Against measured lattices, for 17 dopants in Si, Ge, diamond, GaAs, GaSb and two oxides, the median error in the strain over the dopants' density was 0.25 Å³, or 9%, with every sign right, which passed our check. In those oxides, Nb's in SrTiO₃ was 1% too large, and Sn's in In₂O₃ 37% too small. It has no layered host.", "mean_linear_strain_percent": -0.312, "linear_strain_over_the_dopants'_density_ang3": -9.1, "gap's_further_change_eV": 0.075}, "bands": {"method": "Each method is a self-consistent run in VASP 6.6.1 (our patched build) on the structure above, with a Gaussian smearing of 0.08 eV and no spin–orbit coupling. Our own script unfolds its orbitals by projecting them on the host's Bloch states. A doped cell's band edge is where most of the weight of the host's edge state has gone, so the dopant's own states may lie in the gap beyond it. Where the dopant splits degenerate states, an edge or valley is the mean of those that fold onto one k-point of the cell. Changes are from the same cell with no dopant, and an edge's own shift is against the mean potential at the cores of the host's atoms beyond the dopant's neighbours. A share on an atom is that of the weight within all the atoms' spheres. Carriers count as free where over half of their orbital (or 35%, if that gives a whole number of them) lies on the host's few states nearest the edge, or nearly all on its nearest dozen, and the edge itself holds some. Two filled orbitals that share one such state evenly count as one. The plane waves reach 430 eV, with the PAW files As_GW, C_GW and Ga_d_GW. The undoped host's Fermi surface for that many carriers comes from fine k-meshes of its primitive cell, in the same method, at 0 K, and gives the rigid bands' values. The unfolded band's shift and slope at 4 pairs of k-points then give the values with the dopant, and those with the same carriers in a uniform background in its place. Those points lie away from the array's Bragg planes, on HSE06's surface for the nearest of 0.5, 1, 2 or 3 carriers in the cell. An ordered array also slows an orbital just by mixing in the host's states that it folds nearby, as a random alloy wouldn't. So the slope is divided by that which the same mixture of up to 14 of the nearest would have in the rigid bands. The Fermi level and the edges keep the array's repulsion between those states, except among nearly level ones, whose mean is taken. The optical mass is ne²/ε₀ωp², with ωp unscreened, so a measured plasma edge lies lower by about √ε∞. It has no enhancement by phonons. None of these functionals has the carriers' dynamical screening, which narrows a real doped crystal's gap, and only the hybrid has part of their exchange. The absorption edge is the lowest vertical transition that the carriers don't block, whether or not it's allowed, with no excitons or band tails. The band that holds no carriers is taken to shift as its edge does. The array folds host states near the valence edge onto each other, and the dopant's self-consistent potential mixes them. The scattering potential is the root-mean-square matrix element between those that first become nearly level, about 0.20 eV from the edge and 0.48 Å⁻¹ apart, times the cell's volume. Where a second band is nearly level at the same wavevector, the mean includes the element with it too, which may be zero by symmetry. In the Born approximation the rate of scattering between them goes as its square. It isn't a mobility, and says nothing of scattering between other states. It's left out where the dopant mixes them strongly with further levels.", "known_error": "The masses missed our check against measured plasma energies: for 10 pairs of host and dopant, HSE06's median error was 32%, and the meta-GGAs' 19 to 34%. In HSE06, Mo in In₂O₃ got no mass, and counts as a miss. P in Ge was within 1%, Sn in In₂O₃ about 10% too light, C in GaAs 45% too heavy, and Nb in SrTiO₃ 65% too light. Two labs' masses for Al in ZnO themselves differ by a factor of 1.8. The rise of the absorption edge, or of the Fermi level over the valence edge, missed our check: for 10 donors in oxides and GaN, HSE06's was always above the measured one, by a median of 0.24 eV, or 82%, and the meta-GGAs' by 0.23 to 0.29 eV. It had the right order in 39 of the 41 pairs of one lab's samples that differ by over 0.05 eV. The gap's narrowing by carriers missed our check: for Si in β-Ga₂O₃ and Zn in GaAs, HSE06 gave only about 12% of that inferred from measurements, and the meta-GGAs about 5%. In our tests on F in ZnO and Al in Si, a cutoff of 620 eV with finer grids moved the meta-GGAs' change of gap, Fermi level and mass by at most 1%. For Al in 54 atoms of Si, a finer k-mesh moved HSE06's by 3%, 1% and under 1%. The array's shape matters. For 147 dopants in two shapes of cell, scaled to one concentration, r²SCAN's change of gap differed by a median of 0.012 eV (28% of it), and for one in ten by over 0.04 eV, or more than its own size. Between two shapes of cell, for 120 donors and acceptors in r²SCAN, the dopant's effect on the Fermi level differed by a median of 0.006 eV (2% of its depth), and for one in ten by over 0.04 eV (9%). Its effect on the mass differed by under 4% of the mass for nine in ten. ", "r²SCAN, a meta-GGA": {"k_mesh": "3×3×3, through Γ", "spin": "It was run without spin.", "outcome": "Each dopant gives 1 free hole to the host's valence band, or 3.4×10²⁰ cm⁻³.", "gap_change_eV": -0.081, "conduction_edge": {"shift_eV": -0.067, "weight_kept_percent": 92, "on_the_dopant_percent": 1.9}, "valence_edge": {"shift_eV": 0.014, "weight_kept_percent": 99, "on_the_dopant_percent": 0.9}, "next_valleys": [{"band": "conduction", "at": "L", "from_the_edge_when_undoped_eV": 0.41, "change_eV": 0.068}], "free_holes": {"with_the_dopant": {"fermi_level_below_the_valence_edge_eV": 0.138, "fermi_level_below_the_conduction_edge_eV": 0.983, "optical_mass_in_electron_masses": 0.394, "unscreened_plasma_energy_eV": 1.1}, "undoped_in_a_uniform_background": {"gap_change_eV": 0.003, "fermi_level_below_the_valence_edge_eV": 0.143, "absorption_edge's_rise_eV": 0.265, "optical_mass_in_electron_masses": 0.388, "unscreened_plasma_energy_eV": 1.1}, "undoped_with_rigid_bands": {"fermi_level_below_the_valence_edge_eV": 0.143, "absorption_edge's_rise_eV": 0.263, "optical_mass_in_electron_masses": 0.387, "unscreened_plasma_energy_eV": 1.11, "states_at_the_fermi_level_per_eV_cm3": 3.7e+21}, "rigid_bands'_change_with_spin_orbit_coupling": {"fermi_level's_depth_eV": 0.086, "optical_mass_percent": 25}}, "band_at_the_fermi_surface": {"slope_over_the_undoped_band's": 0.98, "at_each_pair_of_k_points": [0.98, 0.98, 0.98, 0.98], "with_only_the_seven_nearest_put_down_to_the_array": 0.98, "with_the_array's_own_slowing": 0.98, "weight_kept_percent": 99, "on_the_dopant_percent": 0.9, "mostly_in_its_shell": "p", "on_the_replaced_atom_when_undoped_percent": 1.1}, "scattering_potential_for_holes_eV_ang3": 9.0}, "TASK, a meta-GGA made for band gaps": {"k_mesh": "3×3×3, through Γ", "spin": "It was run without spin.", "outcome": "Each dopant gives 1 free hole to the host's valence band, or 3.4×10²⁰ cm⁻³.", "gap_change_eV": -0.109, "conduction_edge": {"shift_eV": -0.092, "weight_kept_percent": 87, "on_the_dopant_percent": 2.4, "split_between": [{"shift_eV": -0.092, "weight_percent": 87}, {"shift_eV": 0.281, "weight_percent": 10}]}, "valence_edge": {"shift_eV": 0.017, "weight_kept_percent": 99, "on_the_dopant_percent": 0.9}, "next_valleys": [{"band": "conduction", "at": "L", "from_the_edge_when_undoped_eV": 0.338, "change_eV": 0.092}], "free_holes": {"with_the_dopant": {"fermi_level_below_the_valence_edge_eV": 0.146, "fermi_level_below_the_conduction_edge_eV": 1.579, "optical_mass_in_electron_masses": 0.384, "unscreened_plasma_energy_eV": 1.11}, "undoped_in_a_uniform_background": {"gap_change_eV": 0.004, "fermi_level_below_the_valence_edge_eV": 0.151, "absorption_edge's_rise_eV": 0.267, "optical_mass_in_electron_masses": 0.378, "unscreened_plasma_energy_eV": 1.12}, "undoped_with_rigid_bands": {"fermi_level_below_the_valence_edge_eV": 0.151, "absorption_edge's_rise_eV": 0.263, "optical_mass_in_electron_masses": 0.377, "unscreened_plasma_energy_eV": 1.12, "states_at_the_fermi_level_per_eV_cm3": 3.5e+21}}, "band_at_the_fermi_surface": {"slope_over_the_undoped_band's": 0.98, "at_each_pair_of_k_points": [0.98, 0.98, 0.98, 0.98], "with_only_the_seven_nearest_put_down_to_the_array": 0.98, "with_the_array's_own_slowing": 0.98, "weight_kept_percent": 99, "on_the_dopant_percent": 0.9, "mostly_in_its_shell": "p", "on_the_replaced_atom_when_undoped_percent": 1.2}, "scattering_potential_for_holes_eV_ang3": 9.0}, "LAK, a meta-GGA made for gaps and bonding": {"k_mesh": "3×3×3, through Γ", "spin": "It was run without spin.", "outcome": "Each dopant gives 1 free hole to the host's valence band, or 3.4×10²⁰ cm⁻³.", "gap_change_eV": -0.107, "conduction_edge": {"shift_eV": -0.088, "weight_kept_percent": 85, "on_the_dopant_percent": 2.4, "split_between": [{"shift_eV": -0.088, "weight_percent": 85}, {"shift_eV": 0.226, "weight_percent": 11}]}, "valence_edge": {"shift_eV": 0.019, "weight_kept_percent": 99, "on_the_dopant_percent": 1.0}, "next_valleys": [{"band": "conduction", "at": "L", "from_the_edge_when_undoped_eV": 0.271, "change_eV": 0.093}], "free_holes": {"with_the_dopant": {"fermi_level_below_the_valence_edge_eV": 0.136, "fermi_level_below_the_conduction_edge_eV": 1.445, "optical_mass_in_electron_masses": 0.41, "unscreened_plasma_energy_eV": 1.07}, "undoped_in_a_uniform_background": {"gap_change_eV": 0.0, "fermi_level_below_the_valence_edge_eV": 0.141, "absorption_edge's_rise_eV": 0.252, "optical_mass_in_electron_masses": 0.403, "unscreened_plasma_energy_eV": 1.08}, "undoped_with_rigid_bands": {"fermi_level_below_the_valence_edge_eV": 0.141, "absorption_edge's_rise_eV": 0.252, "optical_mass_in_electron_masses": 0.402, "unscreened_plasma_energy_eV": 1.08, "states_at_the_fermi_level_per_eV_cm3": 3.7e+21}}, "band_at_the_fermi_surface": {"slope_over_the_undoped_band's": 0.98, "at_each_pair_of_k_points": [0.98, 0.98, 0.98, 0.98], "with_only_the_seven_nearest_put_down_to_the_array": 0.98, "with_the_array's_own_slowing": 0.98, "weight_kept_percent": 98, "on_the_dopant_percent": 0.9, "mostly_in_its_shell": "p", "on_the_replaced_atom_when_undoped_percent": 1.1}, "scattering_potential_for_holes_eV_ang3": 10.0}, "no_result": {"HSE06": "It wasn't run in this cell."}}, "run_times": ["PBEsol relaxation of a doped cell in VASP, 6 runs (64 atoms): 252 to 683 s each on 8 vCPUs (AMD EPYC).", "r²SCAN relaxation of a doped cell in VASP, 5 runs (64 to 128 atoms): 1,280 to 6,976 s each on 32 vCPUs (AMD EPYC, Intel Xeon).", "r²SCAN bands of the doped cell in VASP (128 atoms): 3,572 s on 32 vCPUs (AMD EPYC).", "r²SCAN bands of the undoped cell in VASP (128 atoms): 3,652 s on 32 vCPUs (AMD EPYC).", "r²SCAN bands of the undoped cell with carriers in a uniform background in VASP (128 atoms): 3,106 s on 32 vCPUs (AMD EPYC).", "TASK bands of the doped cell in VASP (128 atoms): 3,670 s on 32 vCPUs (AMD EPYC).", "TASK bands of the undoped cell in VASP (128 atoms): 3,306 s on 32 vCPUs (Intel Xeon).", "TASK bands of the undoped cell with carriers in a uniform background in VASP (128 atoms): 3,609 s on 32 vCPUs (AMD EPYC).", "LAK bands of the doped cell in VASP (128 atoms): 3,631 s on 32 vCPUs (AMD EPYC).", "LAK bands of the undoped cell in VASP (128 atoms): 3,449 s on 32 vCPUs (AMD EPYC).", "LAK bands of the undoped cell with carriers in a uniform background in VASP (128 atoms): 2,603 s on 32 vCPUs (AMD EPYC).", "r²SCAN stress of the doped cell in VASP (128 atoms): 4,869 s on 32 vCPUs (AMD EPYC).", "r²SCAN stress of the undoped cell in VASP (128 atoms): 3,345 s on 32 vCPUs (AMD EPYC)."]}